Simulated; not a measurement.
{"formula": "Pt2Ge", "space_group": "P-62m", "property": "core-level shift in X-ray photoemission", "of": {"line": "Pt 4f", "reference": "platinum, in space group 225"}, "method": {"name": "r²SCAN without spin–orbit coupling, with a core electron lifted to the Fermi level on one atom in a supercell of 81 atoms, and the valence electrons relaxed (ΔSCF). Our own script subtracts the reference crystal's result", "program": "VASP 6.6.1", "known_error": "In our tests on 43 lines of metals it missed the measured shifts by 0.3 eV on average, and Pd's and Pt's in intermetallics were about 0.6 too high."}, "notes": ["The sites of Pt are numbered as the structure lists them, and a value without a site is the mean over its atoms.", "A positive shift is a higher binding energy than the reference's. The initial-state part is from the level's depth in the ground state, and the screening part is positive where the hole is screened less well than in the reference. Satellites, vibrations and surfaces are left out.", "The level's depth is from the crystal's own cell, and the screening part from two runs of the supercell with the same settings, with the hole and without. There the hole's atom is a species of its own, and the others may have softer PAW files.", "The reference was calculated at its measured structure.", "The remaining notes are on the crystal's structure and ground state.", "A real form can lie above another if it is made at high pressure or temperature. DFT can also misrank two forms, as r²SCAN puts rutile above anatase, and hcp Co above bcc."], "structure": {"cell": {"a": 6.724, "c": 3.558}, "sites": [["Pt", "3f", 0.3783, 0, 0], ["Pt", "3g", 0.7172, 0, 0.5], ["Ge", "1a", 0, 0, 0], ["Ge", "2d", "1/3", "2/3", 0.5]], "relaxed_in": "r²SCAN", "starting_structure": "a calculated one from the Materials Project"}, "values": {"binding_energy_from_the_fermi_level_eV": 71.66, "binding_energy_shift_eV": 0.59, "initial_state_part_eV": -0.1, "screening_part_eV": 0.69, "binding_energy_from_the_fermi_level_by_site_eV": {"Pt1": 71.39, "Pt2": 71.93}, "binding_energy_shift_by_site_eV": {"Pt1": 0.32, "Pt2": 0.86}, "initial_state_part_by_site_eV": {"Pt1": -0.34, "Pt2": 0.14}, "screening_part_by_site_eV": {"Pt1": 0.66, "Pt2": 0.71}, "counted_from": "the Fermi level", "reference_counted_from": "the Fermi level"}, "ground_state": {"method": "r²SCAN", "program": "our DFT code", "energy_above_hull_meV_per_atom": 68, "magnetic_order": "none"}, "notes_on_the_results": {"notes": ["The remaining notes are on the crystal's structure and ground state.", "The crystal lies 68 meV per atom above another structure of this formula, one built by analogy with a form of Pt₂Si, in space group I4/mmm."]}, "run_times": {"this_property": ["VASP, r²SCAN ground state with its core levels, 2 runs: 17 s (1 atom, 24×24×24 k-mesh) and 92 s (9 atoms, 896 k-points) on 16 vCPUs (AMD EPYC).", "VASP, r²SCAN ΔSCF core-level binding energy from a ground state and a core-hole run, 3 runs: from 4.8 min (27 atoms, 4×4×4 k-mesh) to 25 min (81 atoms, 3×3×3 k-mesh) on 16 vCPUs (AMD EPYC), summing to 39 min.", "Together these used 11 vCPU-hours.", "Its runs, timed or not, include those on its reference."]}}